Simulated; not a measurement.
{"property": "migration barrier of a dopant or an impurity", "host": "Cu", "host_structure": "fcc", "guest": "Ge", "defect": "Ge on a site of Cu, paired with a vacancy of Cu", "definition": "The highest point of the lowest path that was found on which the guest can travel without end in at least one direction, counted from the defect's lowest form (a form is a relaxed local minimum). As for diffusion in equilibrium, the path needn't pass through that form, though a guest that starts there has to get out of it first. Only paths on which the vacancy stays within 3.6 Å of the guest's site count, so the path has any way that the vacancy needs round the guest as well as their exchange. It leaves out the energy to form the vacancy.", "method": "Plane-wave PAW DFT in our DFT code, on the host's r²SCAN lattice, with the supercell fixed and all atoms free. Forms were relaxed from many starts and joined by climbing-image elastic bands, in r²SCAN at 420 eV, in 108 sites with 2×2×2 k-points. In all it took 7 relaxations and 9 bands in r²SCAN. r²SCAN's barrier is from single points on the deciding structures, at 520 eV with 4×4×4 k-points. It has no spin polarisation. There is no zero-point, thermal, spin–orbit or added dispersion term.", "known_errors": "r²SCAN missed 10 measured activation energies of solutes in Cu and Al by 0.23 eV on average (at worst 0.56 too low). No other host was checked. The search can miss a lower form or path. A second one, with other random starts and twice the effort, moved 3 of 97 barriers by over 0.1 eV. VASP, on the same structures, came within 0.02 eV of 18 r²SCAN barriers of closed-shell defects in hosts with a gap, on average, and 0.11 at worst.", "migration_barrier_eV": {"r2SCAN": 0.8}, "r2SCAN_barrier_is_for_travel": "in all three dimensions", "highest_hop_in_which_the_guest_moves": {"top_over_the_lowest_form_eV": {"r2SCAN": 0.58}, "top_over_its_own_lower_end_in_r2SCAN_as_relaxed_eV": 0.64}, "diffusion_by_thermal_vacancies": {"about": "The activation energy is the formation energy, less the binding (positive if they attract), plus the migration barrier, all in r²SCAN.", "r2SCAN_vacancy_formation_eV": 1.18, "r2SCAN_binding_of_the_lowest_pair_eV": 0.25, "r2SCAN_activation_energy_eV": 1.73}, "directions": {"about": "These are r²SCAN's as relaxed, and those by extent count from form A. Directions and planes are in the conventional cell, and stand for their equivalents, which together may span more dimensions than one path does. All but the lowest had a lighter search, and so are upper bounds.", "r2SCAN_barriers_by_extent_of_travel_eV": {"in all three dimensions": 0.83}}, "path": {"about": "Structures and energies here are r²SCAN's as relaxed, before the final single points, and energies count from form A. A letter stands for all of a form's copies by symmetry, and a hop may be taken either way. Up to five of the lowest forms are listed, with those on the path. Other atoms than those named may lie well off their sites.", "forms": {"A": {"r2SCAN_energy_eV": 0.0, "is": "Ge on a site of Cu, with a site of Cu empty 2.5 Å from its own. Nearest to the guest are 11 Cu at 2.50 to 2.60 Å."}, "B": {"r2SCAN_energy_eV": 0.1, "is": "Ge on a site of Cu, with a site of Cu empty 3.6 Å from its own. Nearest to the guest are 12 Cu at 2.54 to 2.56 Å."}}, "hops": [{"hop": 1, "between": ["A", "A"], "largest_moves": "Cu by 2.5 Å", "r2SCAN_energies_along_it_eV": [0.0, 0.18, 0.66, 0.83, 0.62, 0.19, 0.0], "is_the_highest": true}, {"hop": 2, "between": ["A", "A"], "largest_moves": "Ge by 2.4 Å", "r2SCAN_energies_along_it_eV": [0.0, 0.14, 0.49, 0.64, 0.48, 0.15, 0.0]}], "a_sequence_of_hops_that_repeats": [1, 2], "at_the_highest_saddle": "Nearest to the guest are 11 Cu at 2.34 to 2.63 Å."}, "r2SCAN_as_relaxed_by_sites_in_the_supercell_eV": {"108": 0.83}, "structures": {"about": "The cells are the host's r²SCAN ones. The atoms are those within 4.5 Å of the guest, in Å from it, as r²SCAN relaxed them. The saddle needn't lie beside the lowest form.", "space_group": "Fm-3m (225)", "conventional_cell_ang": [[3.577, 0.0, 0.0], [0.0, 3.577, 0.0], [0.0, 0.0, 3.577]], "supercell_ang": [[0.0, 0.0, 10.73], [10.73, 0.0, 0.0], [0.0, 10.73, 0.0]], "lowest_form": ["Ge 0.00 0.00 0.00", "Cu -0.02 1.75 1.78", "Cu 1.76 -0.03 1.78", "Cu 1.76 -0.03 -1.79", "Cu -0.02 1.76 -1.79", "Cu -1.84 1.76 0.00", "Cu 1.76 -1.84 0.00", "Cu -1.85 -0.05 1.80", "Cu -0.04 -1.85 1.80", "Cu -1.84 -0.05 -1.80", "Cu -0.04 -1.85 -1.80", "Cu -1.84 -1.84 0.00", "Cu -0.02 3.53 0.00", "Cu 3.54 -0.03 0.00", "Cu -0.04 -0.05 3.59", "Cu -0.04 -0.05 -3.59", "Cu -3.63 -0.04 0.00", "Cu -0.04 -3.64 0.00", "Cu 3.51 1.74 1.77", "Cu 1.75 3.51 1.77", "Cu 1.75 3.51 -1.78", "Cu 3.52 1.74 -1.78", "Cu 1.75 1.74 3.57", "Cu 1.75 1.74 -3.58", "Cu -1.83 3.52 1.78", "Cu -1.83 3.53 -1.79", "Cu 3.53 -1.84 1.78", "Cu 3.53 -1.83 -1.79", "Cu -1.84 1.74 3.57", "Cu 1.75 -1.84 3.57", "Cu -1.84 1.74 -3.58", "Cu 1.75 -1.84 -3.58", "Cu -3.62 1.74 1.78", "Cu -3.62 1.74 -1.79", "Cu 1.75 -3.63 1.78", "Cu 1.75 -3.63 -1.79", "Cu -1.83 -1.84 3.57", "Cu -1.83 -1.84 -3.58", "Cu -3.62 -1.84 -1.79", "Cu -1.83 -3.63 1.79", "Cu -3.63 -1.84 1.79", "Cu -1.83 -3.63 -1.79"], "highest_saddle": ["Ge 0.00 0.00 0.00", "Cu 0.93 1.93 0.93", "Cu 0.02 -1.70 -1.81", "Cu -1.81 -1.70 0.02", "Cu 1.84 -1.71 0.00", "Cu 0.00 -1.71 1.84", "Cu -1.78 0.13 -1.78", "Cu 1.82 0.13 -1.76", "Cu -1.76 0.13 1.82", "Cu -1.70 1.93 0.06", "Cu 0.06 1.94 -1.70", "Cu 1.86 -0.02 1.86", "Cu 0.01 -3.47 0.01", "Cu 0.02 0.15 -3.56", "Cu -3.56 0.15 0.02", "Cu 3.58 0.13 0.03", "Cu 0.02 0.13 3.58", "Cu -0.01 3.86 -0.01", "Cu -1.79 -3.45 -1.79", "Cu 1.82 -3.45 -1.80", "Cu -1.80 -3.45 1.82", "Cu 1.82 -3.45 1.82", "Cu -1.78 -1.65 -3.57", "Cu -3.57 -1.65 -1.78", "Cu 1.81 -1.65 -3.57", "Cu -3.57 -1.65 1.81", "Cu 3.60 -1.66 -1.78", "Cu -1.78 -1.66 3.60", "Cu 3.51 1.92 1.77", "Cu 1.76 1.92 3.51", "Cu -1.76 1.92 -3.55", "Cu -3.55 1.92 -1.75", "Cu 3.63 -1.70 1.82", "Cu 1.82 -1.70 3.63", "Cu 3.56 1.92 -1.74", "Cu -1.74 1.92 3.56", "Cu 1.80 1.92 -3.55", "Cu -3.55 1.92 1.80", "Cu -1.74 3.70 1.80", "Cu 1.80 3.70 -1.74", "Cu -1.77 3.70 -1.77"]}, "warnings_in_any_run_including_those_set_aside": {"cutoff_below_recommended": "The cutoff of 420 eV is below the recommended 500 eV."}, "run_times": ["a stretch of the search, which is many r²SCAN relaxations and elastic bands, in our DFT code (107 atoms): 4,779 s on 16 vCPUs (AMD EPYC).", "r²SCAN single point, at the higher cutoff and on the finer mesh, in our DFT code, 5 runs (107 atoms): 293 to 396 s each on 16 vCPUs (AMD EPYC).", "r²SCAN relaxation and single point of a cell without the pair, in our DFT code, 3 runs (107 to 108 atoms): 389 to 448 s each on 16 vCPUs (AMD EPYC)."]}